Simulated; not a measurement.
{"formula": "MgGa2GeN4", "space_group": "I-42m", "property": "quasiparticle band gap", "method": {"name": "G₀W₀ from r²SCAN, without phonons or spin–orbit coupling, but for the values that name the coupling", "program": "dft", "known_error": "In our tests on 44 semiconductors without heavy atoms, none an oxide, G₀W₀ from r²SCAN missed the measured band gap by 0.15 eV on average, and was more often too wide."}, "notes": ["For the gap with spin–orbit coupling, each band edge is moved as the coupling moves it in r²SCAN.", "Excitons absorb light below this gap: by some tens of meV in a covalent semiconductor, by up to several tenths of an eV in an oxide, and by 1 to 4 eV where molecular ions or separate groups, such as NO₂⁻ or VO₄³⁻, hold them.", "The DFT code gives the quasiparticle levels, and our own scripts extrapolate them in plane waves and k-points and interpolate them onto a denser mesh of k-points."], "structure": {"cell": {"a": 4.574, "c": 8.815}, "sites": [["Mg", "2a", 0, 0, 0], ["Ga", "4d", 0, 0.5, 0.25], ["Ge", "2b", 0, 0, 0.5], ["N", "8i", 0.2319, 0.2319, 0.3742]], "relaxed_in": "r²SCAN", "starting_structure": "a calculated one from the Alexandria database"}, "values": {"band_gap_eV": 3.79, "gap_type": "direct", "valence_top_at": "Γ", "conduction_bottom_at": "Γ", "least_direct_gap_eV": 3.79, "numerical_error_eV": 0.06, "quasiparticle_weight_at_valence_top": 0.78, "quasiparticle_weight_at_conduction_bottom": 0.82, "gap_between_the_same_states_in_r²SCAN_eV": 2.62, "gap_between_the_same_states_with_bare_exchange_eV": 10.2, "band_gap_with_spin_orbit_eV": 3.79, "least_direct_gap_with_spin_orbit_eV": 3.79}, "ground_state": {"method": "r²SCAN", "program": "dft", "energy_above_hull_meV_per_atom": 24, "band_gap_eV": 2.62, "magnetic_order": "none"}, "notes_on_the_results": {"notes": ["On 64 k-points, with the screening and the empty bands cut off at 100 eV, G₀W₀'s gap is an unconverged 3.59 eV. Extrapolating the mesh, from 32 and 64 points, changes that by 0.00 eV. Extrapolating the basis, by runs with harder PAW files and cutoffs of up to 400 eV on a coarser mesh, and by a remainder that is fitted to higher cutoffs in small cells, changes it by +0.20 eV. The numerical error is about ±0.06 eV, mostly from the basis.", "Spin–orbit coupling changes r²SCAN's gap by under 0.02 eV."]}, "run_times": {"this_property": ["G₀W₀@r²SCAN quasiparticle energies with their ground state, 5 runs (8 atoms): from 7 s (2×2×2 k-mesh, 244 bands, 100 eV screening cutoff) to 32 s (2×2×2 k-mesh, 921 bands, 260 eV screening cutoff) on 4 vCPUs (Intel Xeon), summing to 88 s.", "G₀W₀@r²SCAN quasiparticle energies with their ground state (8 atoms, 2×2×2 k-mesh, 1,718 bands, 400 eV screening cutoff): 64 s on 16 vCPUs (Intel Xeon).", "r²SCAN single point with band energies (8 atoms, 5×5×5 k-mesh, bands at 10 k-points): 4 s on 4 vCPUs (Intel Xeon 6975P-C).", "r²SCAN+SOC single point with band energies (8 atoms, 5×5×5 k-mesh, with a search for the band edges over many further k-points): 5 s on 16 vCPUs (AMD EPYC).", "Together these used 25 vCPU-minutes."]}}